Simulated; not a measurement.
{"formula": "BaCrSe3", "space_group": "C222_1", "property": "orbital make-up of the electronic states", "method": {"name": "r²SCAN+rVV10, with Löwdin's projections of the states", "program": "our DFT code", "known_error": "In our tests on 61 crystals, our DFT code and VASP agreed within 0.05 eV on a centre and 1 point on a share nine times in ten, but another choice of orbitals often changes a share by 10 to 60% of itself, and typically moves a centre by 0.1 eV, or by 0.3 for an early metal's d and 0.7 for a metal's p."}, "notes": ["Our DFT code projects the states on free atoms' orbitals, made orthogonal by Löwdin's method, and our own script averages over energy, so counts and shares are approximate.", "A shell's centre is the mean energy of the middle 80% of its filled states, over all its element's atoms, and its marks are the means around their 10% and 90% points. Its count includes its share of the bonds, so a formally empty shell has one too.", "Energies are from the Fermi level, and states are counted down to −17 eV. A shell may have gaps between its marks, so its centre is a mean and needn't be a level. Weight in a distant band can pull a mark far out, and the centre too.", "Densities of states are of both spins, and are converged to about 5%, except beside narrow peaks and in dips. Those at the Fermi level are averaged over about 0.1 eV, so beside a steep edge they take in its tail.", "The rest of the states lies in shells that aren't named, such as most elements' outer s, or in no orbital, as between the atoms. Most metals' empty p shells aren't projected on, so their neighbours' counts and shares take in part of that weight.", "The empty d shell of Ba is projected on for the shares, and not for the counts.", "The d shell of Ba is wide enough to take in part of the neighbours' states, so its weight at the Fermi level can be too high.", "These states are calculated without spin–orbit coupling, which would split Ba 5p and Se 4p.", "The remaining notes are on the crystal's structure and ground state.", "Without a U, r²SCAN+rVV10 can turn an insulating sulfide or selenide with moments into a metal, as r²SCAN did GaV₄S₈ in our tests, though most such metals had no gap in HSE06 either.", "r²SCAN+rVV10 can give a metal moments that are too large, or that the real one lacks, and can choose the wrong order."], "structure": {"cell": {"a": 6.524, "b": 12.712, "c": 5.982}, "sites": [["Ba", "4b", 0, 0.1668, 0.25], ["Cr", "4a", 0.5119, 0, 0], ["Se", "4b", 0, 0.6592, 0.25], ["Se", "8c", 0.2589, 0.4129, 0.2549]], "relaxed_in": "r²SCAN+rVV10", "starting_structure": "a calculated one from the Alexandria database"}, "values": {"filled_shells": {"Ba 5p": {"electrons_per_atom": 6.0, "centre_eV": -12.94, "lower_mark_eV": -13.6, "upper_mark_eV": -12.1}, "Cr 3d": {"electrons_per_atom": 4.8, "centre_eV": -2.08, "lower_mark_eV": -4.8, "upper_mark_eV": -0.5}, "Se 4p": {"electrons_per_atom": 4.8, "centre_eV": -2.44, "lower_mark_eV": -4.4, "upper_mark_eV": -0.5}}, "states_at_the_fermi_level_per_eV_per_atom": 0.51, "mean_states_per_eV_per_atom_in_ranges_from_the_fermi_level": {"−1.5 to 0 eV": 0.84, "−0.3 to 0 eV": 0.75, "0 to 0.3 eV": 0.42, "0 to 1.5 eV": 0.14}, "shares_at_the_fermi_level_percent": {"Se 4p": 81, "Cr 3d": 13, "Ba 5d": 4, "the rest": 2}, "states_at_the_fermi_level_per_eV_per_atom_of_its_element": {"Ba 5d": 0.1, "Cr 3d": 0.33, "Se 4p": 0.68}}, "ground_state": {"method": "r²SCAN+rVV10", "program": "our DFT code", "energy_above_hull_meV_per_atom": 58, "magnetic_order": "antiferromagnetic"}, "notes_on_the_results": {"notes": ["Within 1.5 eV of the Fermi level the density of states, per eV and atom and averaged over about 0.1 eV, is highest (0.97) at the lower end of that range. Unaveraged, it is under 0.002, as in a gap or a very light band, from about +0.82 to +1.27 eV."]}, "run_times": {"this_property": ["Our DFT code, r²SCAN+rVV10 single point with density of states, 2 runs (20 atoms, 90 k-points, 594-point k-mesh for the density of states, spin-polarised): 4.5 to 5.0 min each on 16 vCPUs (AMD EPYC).", "Of these, the runs added for the analysis of the shells (methods run: r²SCAN+rVV10) used 81 vCPU-minutes.", "Of these, the runs added for the analysis of the Fermi level (methods run: r²SCAN+rVV10) used 72 vCPU-minutes.", "A calculation may also rest on runs that weren't added for it."]}}